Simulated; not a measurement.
{"formula": "MgSnSb", "space_group": "Cm", "property": "relaxed structure and formation energy", "method": {"name": "r²SCAN+rVV10", "program": "dft"}, "notes": ["The values with spin–orbit coupling rest on a further run, with no atom moved. All the others leave it out.", "The hull is built from a list of measured and predicted phases of these elements, in the same method. Most of those were relaxed by a learned potential and then loosely by DFT, which in a few left the potential's cell as it was.", "A label such as Mg1 counts that element's sites, in the structure's order.", "The formation energy is relative to hcp Mg, grey Sn and rhombohedral Sb.", "Our list of phases has no other structure of this formula, so none was compared."], "caution": "Some of these results are doubtful; see the notes after them.", "values": {"formation_energy_eV_per_atom": -0.199, "energy_above_hull_meV_per_atom": 77, "cohesive_energy_eV_per_atom": 2.89, "band_gap_eV": 0.0, "states_at_fermi_level_per_eV_per_atom": 0.03, "unenhanced_sommerfeld_coefficient_mJ_per_K2_per_mol_of_atoms": 0.08, "density_g_per_cm3": 4.59, "volume_Å3_per_atom": 31.91, "magnetic_order": "none", "formation_energy_with_spin_orbit_eV_per_atom": -0.2, "band_gap_with_spin_orbit_eV": 0.0, "states_at_fermi_level_with_spin_orbit_per_eV_per_atom": 0.03, "dimensions_of_bonding": 3, "is_polar": true, "nearest_neighbours_Å": {"Mg–Sb": 2.79, "Sn–Sb": 2.82}, "neighbours": {"Mg1": "4 Sb (2 at 2.79, 1 at 2.81 and 1 at 3.08 Å) and 2 Mg at 3.36 Å", "Mg2": "4 Sb (2 at 2.79, 1 at 2.81 and 1 at 3.10 Å) and 2 Mg at 3.36 Å", "Sn1": "1 Sb at 2.82 Å and 3 Sn (1 at 2.86 and 2 at 2.90 Å)", "Sn2": "1 Sb at 2.83 Å and 3 Sn (1 at 2.86 and 2 at 2.90 Å)", "Sb1": "4 Mg (2 at 2.79, 1 at 2.81 and 1 at 3.10 Å) and 1 Sn at 2.82 Å", "Sb2": "4 Mg (2 at 2.79, 1 at 2.81 and 1 at 3.08 Å) and 1 Sn at 2.83 Å"}, "lowest_mixture_of_other_formulas": [{"formula": "Mg3Sb2", "space_group": "Ia-3", "share_of_atoms": 0.556, "formation_energy_eV_per_atom": -0.492, "structure_is_from": "the Materials Project"}, {"formula": "SnSb", "space_group": "C2/m", "share_of_atoms": 0.222, "formation_energy_eV_per_atom": -0.014, "structure_is_by_analogy": true}, {"formula": "Sn", "share_of_atoms": 0.222}], "energy_above_that_mixture_meV_per_atom": 77}, "structure": {"cell": {"a": 8.033, "b": 4.873, "c": 9.88, "beta": 98.04}, "sites": [["Mg", "2a", 0, 0, 0], ["Mg", "2a", 0.4587, 0, 0.7641], ["Sn", "2a", 0.4612, 0, 0.3377], ["Sn", "2a", 0.8148, 0, 0.4288], ["Sb", "2a", 0.3523, 0, 0.0537], ["Sb", "2a", 0.7936, 0, 0.7127]], "relaxed_in": "r²SCAN+rVV10", "before_relaxation": {"source": "a calculated one from the Alexandria database", "space_group": "P1", "cell": {"a": 4.771, "b": 4.783, "c": 10, "alpha": 83.11, "beta": 83.02, "gamma": 61.94}, "sites": [["Mg", "1a", 0, 0, 0], ["Mg", "1a", 0.4557, 0.4617, 0.2353], ["Sn", "1a", 0.4681, 0.4317, 0.6614], ["Sn", "1a", 0.8196, 0.7842, 0.5706], ["Sb", "1a", 0.3486, 0.3501, 0.9473], ["Sb", "1a", 0.7863, 0.7955, 0.2846]]}}, "notes_on_the_results": {"notes": ["DFT reaches this structure both by itself and after a learned potential has taken the relaxation's first steps. No distortion of lower symmetry was looked for, except any that an order of spins or orbitals brings, so the crystal may be unstable against one.", "The states at the Fermi level are averaged over about 0.1 eV. Its bands overlap so little that this average may be what gives it most of them, so they and the Sommerfeld coefficient are only rough.", "The crystal's relaxation began in space group P1 with 6 atoms in the primitive cell, and ended within 0.03 Å of the higher symmetry of space group Cm.", "The Mg₃Sb₂ in the mixture lies 7 meV per atom below its usual form, which is in space group P-3m1 (COD 1539534).", "No moments survive from a start with parallel spins.", "It has no gap, as the valence and conduction bands overlap, by at least 0.17 eV.", "With spin–orbit coupling it has no gap, as the valence and conduction bands overlap by at least 0.04 eV. Without it there is none, as they overlap by at least 0.17 eV. The two overlaps come from different k-points, so a change in them needn't all be the coupling's.", "Its bands, in r²SCAN+rVV10, touch or overlap only slightly, and that functional can close a real gap."], "on_the_method": {"known_error": "On compounds with a large volume per atom in our tests, it missed measured formation enthalpies by 0.06 eV per atom and volumes by 1.7% on average. Its competing phases and elements may have used any of our builds. Put on one zero, their energies agreed within 0.13 meV per atom in nine of ten, but about one magnetic run in fifty ended in another state."}}, "run_times": {"relaxation_and_ground_state": ["The learned potential PET-MAD, first guess at the structure, which DFT may not use (6 atoms): 12 s on 4 vCPUs (AMD EPYC).", "r²SCAN+rVV10 single point, 3 runs (6 atoms): from 18 s (168 k-points, light settings) to 22 s (60 k-points, spin-polarised) on 4 vCPUs (AMD EPYC), summing to 60 s.", "r²SCAN+rVV10 single point (6 atoms, 168 k-points, spin-polarised, light settings): 11 s on 16 vCPUs (AMD EPYC).", "r²SCAN+rVV10 relaxation, 3 runs (6 atoms): from 8 s (60 k-points, 5 steps) to 47 s (480 k-points, 8 steps) on 16 vCPUs (AMD EPYC), summing to 93 s.", "r²SCAN+rVV10 single point with band energies, 3 runs (6 atoms, 252 k-points): from 10 s (bands at 30 k-points) to 22 s (bands at 622 k-points) on 16 vCPUs (AMD EPYC), summing to 42 s.", "r²SCAN+rVV10 single point with density of states (6 atoms, 108 k-points, 864-point k-mesh for the density of states): 24 s on 16 vCPUs (AMD EPYC).", "r²SCAN+rVV10+SOC single point with density of states (6 atoms, 108 k-points, 864-point k-mesh for the density of states): 2.5 min on 16 vCPUs (AMD EPYC).", "r²SCAN+rVV10+SOC single point with band energies (6 atoms, 108 k-points, bands at 14 k-points): 15 s on 16 vCPUs (AMD EPYC).", "Together these used 95 vCPU-minutes."]}}